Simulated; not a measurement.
{"formula": "Ta4C2SbAs", "space_group": "P-6m2", "property": "orbital make-up of the electronic states", "method": {"name": "r²SCAN, with Löwdin's projections of the states", "program": "our DFT code", "known_error": "In our tests on 61 crystals, our DFT code and VASP agreed within 0.05 eV on a centre and 1 point on a share nine times in ten, but another choice of orbitals often changes a share by 10 to 60% of itself, and typically moves a centre by 0.1 eV, or by 0.3 for an early metal's d and 0.7 for a metal's p."}, "notes": ["Our DFT code projects the states on free atoms' orbitals, made orthogonal by Löwdin's method, and our own script averages over energy, so counts and shares are approximate.", "A shell's centre is the mean energy of the middle 80% of its filled states, over all its element's atoms, and its marks are the means around their 10% and 90% points. Its count includes its share of the bonds, so a formally empty shell has one too.", "Energies are from the Fermi level, and states are counted down to −17 eV. A shell may have gaps between its marks, so its centre is a mean and needn't be a level. Weight in a distant band can pull a mark far out, and the centre too.", "Densities of states are of both spins, and are converged to about 5%, except beside narrow peaks and in dips. Those at the Fermi level are averaged over about 0.1 eV, so beside a steep edge they take in its tail.", "The rest of the states lies in shells that aren't named, such as most elements' outer s, or in no orbital, as between the atoms. Most metals' empty p shells aren't projected on, so their neighbours' counts and shares take in part of that weight.", "These states are calculated without spin–orbit coupling, which would split Sb 5p and Ta 5d."], "values": {"filled_shells": {"Ta 5d": {"electrons_per_atom": 4.0, "centre_eV": -4.03, "lower_mark_eV": null, "upper_mark_eV": -0.9}, "C 2p": {"electrons_per_atom": 3.3, "centre_eV": -5.34, "lower_mark_eV": -7.2, "upper_mark_eV": -3.4}, "Sb 5s": {"electrons_per_atom": 1.5, "centre_eV": -10.64, "lower_mark_eV": -12.6, "upper_mark_eV": -6.0}, "Sb 5p": {"electrons_per_atom": 3.5, "centre_eV": -4.32, "lower_mark_eV": -7.9, "upper_mark_eV": -1.2}, "As 4s": {"electrons_per_atom": 1.5, "centre_eV": -12.4, "lower_mark_eV": -13.7, "upper_mark_eV": -8.9}, "As 4p": {"electrons_per_atom": 3.7, "centre_eV": -4.45, "lower_mark_eV": -7.1, "upper_mark_eV": -1.9}}, "states_at_the_fermi_level_per_eV_per_atom": 0.43, "mean_states_per_eV_per_atom_in_ranges_from_the_fermi_level": {"−1.5 to 0 eV": 0.31, "−0.3 to 0 eV": 0.27, "0 to 0.3 eV": 0.46, "0 to 1.5 eV": 0.49}, "shares_at_the_fermi_level_percent": {"Ta 5d": 79, "Sb 5p": 8, "C 2p": 5, "As 4p": 3, "Sb 5s": 1, "the rest": 5}, "states_at_the_fermi_level_per_eV_per_atom_of_its_element": {"Ta 5d": 0.67, "C 2p": 0.079, "Sb 5s": 0.021, "Sb 5p": 0.27, "As 4s": 0.013, "As 4p": 0.11}}, "structure": {"cell": {"a": 3.348, "c": 12.339}, "sites": [["Ta", "2g", 0, 0, 0.352], ["Ta", "2h", "1/3", "2/3", 0.1745], ["C", "2i", "2/3", "1/3", 0.2605], ["Sb", "1a", 0, 0, 0], ["As", "1d", "1/3", "2/3", 0.5]], "relaxed_in": "r²SCAN", "starting_structure": "a calculated one from the Open Quantum Materials Database"}, "ground_state": {"method": "r²SCAN", "program": "our DFT code", "energy_above_hull_meV_per_atom": 93, "magnetic_order": "none"}, "notes_on_the_results": {"notes": ["Part of Ta 5d lies far down, among the s bands, which pull its lower mark down to −9.5 eV, so that isn't given as a value.", "Within 1.5 eV of the Fermi level the density of states, per eV and atom and averaged over about 0.1 eV, is highest (0.79) at the upper end of that range. Within 1.5 eV of the Fermi level it is lowest (0.21) at −0.25 eV."]}, "run_times": {"this_property": ["Our DFT code, r²SCAN single point with density of states (8 atoms, 432 k-points, 3,174-point k-mesh for the density of states): 61 s on 4 vCPUs (Intel Xeon)."]}}